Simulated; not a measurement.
{"formula": "MgZr2Cu6", "space_group": "P6/mmm", "property": "plasma frequency and Fermi velocity", "method": {"name": "r²SCAN", "program": "The DFT code and BoltzTraP2 26.3.1", "known_error": "In our tests on 28 metals, its plasma frequencies missed the measured ones by 13% in the median and were mostly too high, most of all in the magnets Fe and FeSn, at 1.7 and 2.6 times the measured."}, "notes": ["BoltzTraP2 interpolated the bands from 357 irreducible k-points. The sums over the Fermi surface are at 300 K, without spin–orbit coupling. The plasma frequency is Drude's, unscreened. All electrons are taken to have one mean free path λ, which isn't calculated. Correlations that make electrons heavier are left out."], "structure": {"cell": {"a": 7.405, "c": 2.82}, "sites": [["Mg", "1a", 0, 0, 0], ["Zr", "2c", "1/3", "2/3", 0], ["Cu", "6k", 0.3294, 0, 0.5]], "relaxed_in": "r²SCAN", "starting_structure": "a calculated one from the Alexandria database"}, "values": {"plasma_frequency_eV": 4.74, "rms_fermi_velocity_1e5_m_per_s": 4.86, "resistivity_times_mean_free_path_1e-16_ohm_m2": 11.4, "lowest_plasma_frequency_eV": 4.15, "highest_plasma_frequency_eV": 5.76, "resistivity_times_mean_free_path_along_best_axis_1e-16_ohm_m2": 7.69, "resistivity_times_mean_free_path_along_worst_axis_1e-16_ohm_m2": 15.0}, "ground_state": {"method": "r²SCAN", "program": "dft", "energy_above_hull_meV_per_atom": 109, "magnetic_order": "none"}, "notes_on_the_results": {"notes": ["The plasma frequency is 4.15 eV in the ab plane and 5.76 along c, with a root mean square of 4.74. On their own k-mesh, these sums have 0.54 states per eV and atom at the Fermi level.", "The resistivity times λ is 15.0 × 10⁻¹⁶ Ω m² in the ab plane and 7.69 along c, with a harmonic mean of 11.4."]}, "run_times": {"this_property": ["r²SCAN single point with band energies, 2 runs (9 atoms, 378 k-points): 17 s (bands at 72 k-points) and 22 s (bands at 144 k-points) on 4 vCPUs (AMD EPYC).", "r²SCAN single point with band energies, 3 runs (9 atoms, 378 k-points): from 11 s (bands at 357 k-points) to 17 s (bands at 320 k-points) on 16 vCPUs (AMD EPYC), summing to 43 s.", "BoltzTraP2, band interpolation and Boltzmann transport, 3 runs (9 atoms, 6 bands): from 5 s (72 irreducible k-points) to 8 s (357 irreducible k-points) on 4 vCPUs (AMD EPYC), summing to 19 s.", "Together these used 15 vCPU-minutes."]}}